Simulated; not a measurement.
{"formula": "La2Y3Pd2", "space_group": "C2/m", "property": "surface energy and work function", "of": {"face": "(2 0 -1)", "termination": "La, with Y at 1.76 Å beneath it as cut"}, "method": {"name": "r²SCAN on a slab", "program": "dft", "known_error": "In our r²SCAN tests on four faces of Fe and Ni, work functions were 0.25 to 1.0 eV too low, and Fe's mean surface energy matched measurement; other magnets' are untested."}, "notes": ["The slab was started in the crystal's magnetic order, and no other was tried at the face.", "The surface stress is rough: in our test on one face of a metal, it went from 0.8 to 1.9 N/m with the mesh and the thickness.", "The cut parts a slightly buckled plane of atoms, and a face that ends in the whole plane can have very different values.", "The cut breaks 24.8 La–Y (3.74 to 3.78 Å), 6.2 La–La (3.69 Å) and 3.1 Y–Y (3.66 Å) bonds per nm², for the two new faces together.", "The slab is bare and stoichiometric. A learned potential (PET-OMat) chose its cut and starting positions, from which r²SCAN relaxed it. A reconstruction may have been missed, and no other thickness was tried.", "The remaining notes are on the crystal's structure and ground state.", "r²SCAN can give a metal moments that are too large, or that the real one lacks, and can choose the wrong order."], "values": {"surface_energy_J_per_m2": 1.0, "work_function_eV": 2.58, "tensile_surface_stress_averaged_over_directions_N_per_m": 0.1, "outer_atoms_move_out_from_slab_middle_A": {"La": -0.31}}, "structure": {"cell": {"a": 12.805, "b": 3.789, "c": 9.329, "beta": 117.73}, "sites": [["La", "4i", 0.3384, 0, 0.1875], ["Y", "2a", 0, 0, 0], ["Y", "4i", 0.1161, 0, 0.4376], ["Pd", "4i", 0.3358, 0, 0.76]], "relaxed_in": "r²SCAN", "starting_structure": "a calculated one from the Alexandria database", "slab": {"atoms": 14, "thickness_A": 12.4, "surface_cell": {"a": 3.79, "b": 8.72, "gamma": 77.5}}}, "ground_state": {"method": "r²SCAN", "program": "dft", "energy_above_hull_meV_per_atom": 17, "magnetic_order": "ferromagnetic"}, "notes_on_the_results": {"notes": ["Another cut of this face gives 0.9 J/m², as the mean of its two sides.", "Another cut of this face gives 0.95 J/m², as the mean of its two sides."]}, "run_times": {"this_property": ["The learned potential PET-OMat, first guess at the structure, which DFT may not use (7 atoms): 11 s on 4 vCPUs (AMD EPYC).", "The learned potential PET-OMat, screening and relaxations of candidate slabs, 3 runs (at most 96 atoms): from 24 s (1 face) to 1.7 min (15 faces) on 16 vCPUs (Intel Xeon), summing to 2.5 min.", "r²SCAN relaxation in a fixed cell, 7 runs (spin-polarised, cell with vacuum): from 2.1 min (14 atoms, 60 k-points, 6 steps) to 10 min (28 atoms, 30 k-points, 8 steps) on 16 vCPUs, summing to 28 min.", "r²SCAN single point, 13 runs (spin-polarised): from 84 s (14 atoms, 135 k-points, cell with vacuum) to 7.3 min (28 atoms, 60 k-points, cell with vacuum) on 16 vCPUs, summing to 49 min.", "Together these used 21 vCPU-hours.", "These runs were for 7 cuts of its faces together."]}}